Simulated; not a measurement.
{"material": "amorphous Ge₂₅Te₆₆Se₉", "family": "selector and phase-change alloys", "design": {"base": "Te", "second": "Se", "second_percent": 9, "third": "Ge", "third_percent": 25, "fourth": null, "fourth_percent": 0}, "nominal_atomic_percent": {"Ge": 25.0, "Se": 9.0, "Te": 66.0}, "method": "One cell of this glass, which learned potentials quenched from the melt and DFT then relaxed. One cell's values scatter about the glass's. The melts were cooled under a load, which was chosen to bring six trial glasses near their measured densities. So fast a quench leaves more disorder than a real glass has, and the composition may really crystallise or unmix. VASP then calculated the cells in r²SCAN+rVV10 at one k-point, without spin. A cell counts as relaxed if no force is over 0.15 eV/Å. A learned potential proposes how the ions follow a strain or a field, and directions in which it slides are pinned. That can leave one cell's modulus a fifth too high. The moduli are Voigt's averages, an upper bound. Neighbours are counted within 0.4 Å of the sum of their covalent radii but not across four-membered rings, and their means are over the atoms. The mean bond length averages each kind of bond's median. The formation energy is from the elements' crystals and molecules, whose runs had their own cutoff and k-meshes, with no correction. The electrons' responses are plain r²SCAN's. The spectrum is of independent electrons on a finer mesh, with the empty bands raised by HSE06's shift. Tauc's line is fitted where α is 100,000 to 400,000 per cm. The index is at 1550 nm, from that spectrum alone. The index leaves out the defects' absorption, below the Tauc gap or under 0.25 eV in r²SCAN. A nearly gapless cell's index can be a fifth from the others'.", "check_against_measurements": {"summary": "Against measurements on chalcogenide films and glasses, this method's mean error, and its root-mean-square error in a change, were: density 3% low and 4% (32 cases, and 1 with no value); Young's modulus 14% low and 20% (32 cases); index 7% high and 11% (18 cases); dielectric constant κ 4% high and 24% (8 cases, and 2 with no value); Tauc gap 22% low and 29% (27 cases). Over amorphous materials of all sorts, they were 1% high and 2% for 50 bond lengths, and 1% high and 13% for 53 coordination numbers. Between like materials the Tauc gap did no better than predicting no change. There were too few cases to judge dielectric constant κ. No formation energy or thermal conductivity was compared.", "properties": {"density": {"bar": "met", "least_change_taken_as_resolved": "10%"}, "Young's modulus": {"bar": "missed, with an error in a change of 20%, against a bar of 13% and 44% for predicting no change", "least_change_taken_as_resolved": "22%"}, "refractive index": {"bar": "missed, with an error in a change of 11%, against a bar of 3.5% and 22% for predicting no change", "least_change_taken_as_resolved": "13%"}, "mean bond length": {"bar": "missed, with an error in a change of 2.7% among films, against a bar of 2% and 22% for predicting no change", "least_change_taken_as_resolved": "4%"}, "mean coordination number": {"bar": "missed, with an error in a change of 13% (15% among films), against a bar of 10% and 69% for predicting no change", "least_change_taken_as_resolved": "17%"}}, "failed": {"Tauc gap, between like materials": "an error in a change of 29%, against a bar of 9% and 24% for predicting no change"}}, "atoms_in_the_cell": {"Ge": 25, "Se": 9, "Te": 66}, "density_g_per_cm3": 5.348, "youngs_modulus_gpa": 18.938, "mean_coordination": 2.6, "mean_bond_length_angstrom": 2.654, "formation_energy_ev_per_atom": 0.035, "refractive_index": 4.171, "tauc_gap_ev": 0.67, "bulk_modulus_gpa": 15.19, "shear_modulus_gpa": 7.328, "hse06_gap_between_levels_at_gamma_ev": 0.394, "failures": ["It gave no response to a field. Its gap in r²SCAN is under 0.25 eV, which is too narrow for a finite field."], "structure_from_the_learned_potential": {"cubic_cell_side_angstrom": 14.933, "positions_angstrom": {"Ge": [[9.326, 2.686, 7.903], [9.738, 7.394, 12.758], [5.078, 11.345, 5.133], [0.876, 3.567, 9.385], [10.216, 5.169, 4.947], [9.538, 14.417, 11.105], [0.575, 4.312, 12.419], [10.907, 10.486, 10.959], [12.285, 5.219, 14.293], [1.969, 11.444, 0.284], [4.51, 3.963, 1.061], [1.719, 10.307, 3.745], [7.644, 5.816, 2.44], [3.801, 6.825, 8.073], [8.458, 1.446, 4.405], [11.037, 13.73, 3.399], [4.278, 2.875, 10.369], [0.026, 4.364, 4.125], [11.07, 14.272, 14.435], [6.575, 13.449, 2.486], [2.295, 6.829, 4.754], [7.34, 2.107, 2.266], [9.366, 10.442, 4.919], [7.549, 0.451, 10.028], [14.022, 12.254, 2.404]], "Se": [[7.759, 5.068, 4.691], [14.822, 5.472, 10.439], [2.38, 4.513, 4.257], [10.499, 5.12, 12.737], [1.761, 2.454, 11.389], [5.162, 2.708, 2.999], [2.939, 10.471, 5.765], [14.268, 4.993, 6.366], [2.363, 12.221, 2.5]], "Te": [[0.193, 14.8, 0.396], [10.81, 2.351, 4.949], [2.88, 8.53, 11.313], [14.519, 10.508, 0.434], [9.748, 11.716, 8.698], [13.601, 0.269, 11.372], [4.838, 11.875, 12.793], [7.857, 9.066, 6.692], [2.053, 1.362, 6.68], [11.312, 11.44, 2.273], [8.51, 12.209, 12.016], [0.125, 10.883, 11.651], [13.392, 9.689, 9.718], [11.958, 8.275, 7.247], [14.201, 10.483, 4.489], [1.683, 12.61, 10.147], [6.532, 9.784, 3.551], [11.781, 5.535, 9.056], [6.016, 5.673, 12.518], [9.368, 8.336, 10.384], [1.754, 1.082, 2.568], [7.415, 14.527, 7.566], [6.967, 0.188, 0.58], [7.673, 3.015, 10.114], [0.052, 12.404, 7.909], [2.371, 13.663, 13.909], [4.869, 13.882, 4.449], [8.673, 3.912, 0.966], [3.129, 4.207, 8.113], [9.423, 5.413, 7.56], [5.439, 9.397, 10.867], [6.877, 2.096, 6.417], [14.864, 7.478, 5.981], [9.034, 7.969, 2.003], [1.809, 13.59, 6.142], [5.705, 3.223, 13.774], [11.598, 11.21, 6.631], [1.868, 8.424, 8.73], [3.737, 9.725, 14.377], [11.893, 2.837, 9.683], [4.708, 7.033, 5.676], [13.7, 3.112, 13.851], [9.92, 1.171, 13.011], [10.656, 8.096, 4.439], [8.546, 13.676, 4.31], [2.15, 8.095, 2.442], [13.711, 7.332, 13.801], [9.636, 12.094, 14.703], [14.334, 1.869, 3.772], [14.072, 6.145, 2.421], [7.476, 7.406, 14.124], [13.291, 13.269, 13.288], [6.207, 11.136, 7.462], [11.676, 4.853, 1.925], [6.033, 6.989, 9.364], [12.022, 14.063, 5.753], [5.461, 14.741, 11.441], [1.987, 5.904, 13.849], [3.779, 0.585, 9.036], [11.471, 9.013, 13.905], [14.163, 1.982, 8.081], [11.31, 0.731, 1.692], [1.949, 3.612, 0.677], [11.726, 13.873, 9.693], [5.172, 6.399, 1.775], [6.051, 11.235, 1.23]]}}, "structure_relaxed_by_dft": {"cubic_cell_side_angstrom": 15.036, "positions_angstrom": {"Ge": [[9.386, 2.636, 8.056], [9.694, 7.501, 12.855], [5.008, 11.352, 5.095], [0.837, 3.644, 9.603], [10.345, 5.302, 5.233], [9.627, 14.367, 10.914], [0.545, 4.287, 12.683], [10.792, 10.497, 10.702], [12.322, 5.3, 14.461], [2.054, 11.686, 0.306], [4.605, 3.819, 1.14], [1.616, 10.325, 3.757], [7.754, 5.765, 2.42], [3.601, 6.892, 8.462], [8.686, 1.65, 4.553], [11.334, 14.074, 3.232], [4.189, 2.995, 10.493], [0.067, 4.618, 4.044], [11.114, 14.362, 14.294], [7.25, 13.207, 2.754], [2.541, 6.973, 4.823], [7.524, 2.066, 2.384], [9.243, 10.588, 4.842], [7.53, 0.254, 9.95], [14.226, 12.342, 2.274]], "Se": [[7.901, 5.116, 4.694], [14.892, 5.514, 10.741], [2.418, 4.663, 4.395], [10.424, 5.198, 13.017], [1.699, 2.45, 11.573], [5.296, 2.6, 3.091], [2.81, 10.575, 5.794], [14.266, 5.376, 6.23], [2.103, 12.365, 2.625]], "Te": [[0.048, 14.836, 0.617], [11.0, 2.548, 5.258], [2.499, 8.205, 11.513], [14.816, 10.528, 0.167], [9.739, 11.79, 8.482], [13.739, 0.228, 11.244], [4.822, 12.491, 12.747], [7.848, 9.159, 6.674], [2.078, 1.381, 6.892], [11.382, 11.753, 2.074], [8.677, 12.103, 11.875], [0.971, 10.662, 11.903], [13.525, 9.545, 9.681], [12.034, 8.54, 7.573], [14.079, 10.141, 4.025], [1.874, 12.447, 10.057], [6.365, 9.681, 3.538], [11.512, 5.685, 9.355], [6.181, 5.459, 12.625], [9.117, 8.356, 10.466], [1.506, 0.952, 2.803], [6.887, 14.584, 7.477], [7.29, 0.02, 0.852], [7.698, 2.814, 10.291], [15.029, 12.544, 7.995], [2.488, 13.978, 14.174], [5.129, 13.836, 4.276], [8.835, 3.87, 1.016], [3.03, 4.241, 8.225], [9.212, 5.382, 7.789], [4.938, 9.496, 10.983], [6.93, 2.181, 6.477], [0.171, 7.754, 6.045], [9.073, 7.931, 1.784], [1.887, 13.703, 6.361], [5.828, 3.026, 14.008], [11.599, 11.117, 6.49], [1.267, 8.251, 8.744], [3.919, 10.008, 14.646], [12.0, 3.012, 9.866], [4.746, 7.212, 6.145], [13.705, 3.132, 14.065], [9.91, 1.071, 12.813], [10.581, 8.38, 4.104], [9.141, 14.093, 4.723], [2.45, 8.194, 2.508], [13.697, 7.386, 13.716], [9.742, 12.122, 14.668], [14.299, 2.099, 4.002], [14.349, 6.353, 2.255], [7.366, 7.51, 14.111], [13.403, 13.429, 13.284], [6.07, 11.113, 7.483], [11.869, 5.07, 2.005], [5.963, 7.229, 9.721], [13.485, 14.033, 4.629], [5.548, 0.015, 11.722], [2.096, 5.763, 14.103], [3.668, 0.66, 9.288], [11.53, 9.131, 13.887], [14.187, 2.212, 8.177], [11.368, 0.857, 1.371], [2.017, 3.498, 0.835], [11.856, 13.855, 9.594], [5.234, 6.268, 1.84], [6.039, 11.15, 1.171]]}}, "run_times": ["melt and quench on a learned NEP in LAMMPS, and an anneal on PET-MAD-S 1.6, 6 runs (100 atoms): 846 to 1,063 s each on 4 vCPUs (AMD EPYC).", "r²SCAN+rVV10 relaxation in VASP, 6 runs (100 atoms): 739 to 3,004 s each on 16 vCPUs (AMD EPYC).", "r²SCAN response to a field in VASP, 3 runs (100 atoms): 1,398 to 4,991 s each on 16 vCPUs (AMD EPYC, Intel Xeon).", "r²SCAN+rVV10 force constants in VASP, 3 runs (100 atoms): 581 to 1,120 s each on 16 vCPUs (AMD EPYC, Intel Xeon).", "r²SCAN+rVV10 elastic constants in VASP, 6 runs (100 atoms): 825 to 1,667 s each on 16 vCPUs (AMD EPYC, Intel Xeon).", "HSE06 levels in VASP, 4 runs (100 atoms): 206 to 253 s each on 16 vCPUs (AMD EPYC, Intel Xeon).", "r²SCAN optical spectrum in VASP, 4 runs (100 atoms): 534 to 1,012 s each on 16 vCPUs (AMD EPYC).", "r²SCAN response to a field in VASP, with no result: 74 s on 16 vCPUs (Intel Xeon)."]}